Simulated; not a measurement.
{"property": "binding energies and charge levels of a defect pair", "host": "bulk 2H-MoS₂", "formula": "MoS2", "space_group": "P6_3/mmc", "defect": "Nb on a site of Mo next to O on a site of S", "symbol": "Nb_Mo–O_S", "method": "The defects' values and the gaps are calculated by DFT, and not measured. The main ones are the hybrid HSE06's, with r²SCAN's beside them where those were obtained. The program is the DFT code, a plane-wave PAW code, at 420 eV, with one mean-value k-point in each supercell. In every functional the cell is held at the measured lattice, and the host's sites and the distances between them are r²SCAN's. At each charge r²SCAN relaxed many starts in the small cell (sites, bonds made or broken, spins and random moves), and the best of those in the main cell. HSE06 then relaxed the best few at the charges that might be stable, with further starts where a carrier might settle on one atom. Charged cells have Kumagai and Oba's correction (Phys. Rev. B 89, 195205), by our own code, with the static permittivity. Band edges are the perfect crystal's in the same functional, a hybrid's from a coarse mesh plus r²SCAN's change to a fine one, and they aren't shifted to the measured gap. As a check of the size, r²SCAN's lowest structures were relaxed again in the large cell. There is no spin–orbit coupling, dispersion term or vibrational energy. Each run's spin is collinear and fixed. Open shells with no net spin were tried only on dangling bonds in a covalent crystal, or where some moments had turned over by themselves. Holes on separate anions were mostly tried only with parallel spins, so their net spin is undecided.", "known_error": "Against 60 measured levels of pairs, most of them in Si and none a deep one in an oxide, this method's HSE06 missed by 0.09 eV on average and by at most 0.42, so close levels or spins may be in the wrong order, and 14 of the 60 came out metastable or at or beyond a band's edge. Against 18 measured binding energies HSE06 missed by 0.21 eV on average and by at most 0.74, nearly always binding too strongly. Other functionals' values weren't checked against measurements. Levels in wide-gap oxides and nitrides are probably less sure, since they move with the share of exact exchange. The large cell moved about 95% of r²SCAN's levels and bindings by 0.09 eV or less, though it tends to move a layered host's further. Searching 61 defects again, with three times the random moves, found a lower state in HSE06 for 5 of them, by 0.2 to 0.5 eV, and at 7 of 183 stable charges.", "definitions": "The two parts are nearest neighbours of their kinds of site, and an interstitial lies beside its partner or on an atom beside it. A binding energy is the separate parts' energy less the pair's, so it's positive where they attract. At a fixed charge the parts share it in the cheapest way that their counted states allow, which may leave a hole (h⁺) or an electron (e⁻) to the crystal. At a given Fermi level each has its own stable charge, and electrons come and go at that level. A neutral defect is the lowest of its neutral state and its charged ones with their carriers given to the crystal, at the band's edge or self-trapped. Each charge has the lowest sites, shape and spin that were found for it, so a level may join states on unlike sites. Levels are thermodynamic. Stable charges, structures and unlabelled values are HSE06's. A level at or just beyond an edge is of a localised state, and may lie inside the real gap, above all where HSE06's is too narrow. Another functional's values are for the same charges, from its own valence band, and may lie outside its own gap. They're left out where no such state was obtained in it, or its lowest isn't counted. A state isn't counted if a carrier has over 30% of its weight spread on the far half of the atoms, so shallow, hydrogen-like levels are missing, and such a donor or acceptor shows as charged across the gap. Nor is one in which the host breaks down at an extreme charge, by joining its anions with more holes than the parts bring or by further atoms leaving their sites, though most that have a milder charge's shape do count, as do most pairs with v_O at +2. Such states weren't searched in full. A state's energy is its cell's less the perfect cell's, with its electrons exchanged at the valence band's top and no reservoir for its atoms. Its nearest atoms are in Å from its middle. An atom's moment is the spin in its share of the cell, which can be a neighbour's dangling bond's. A small v is a vacancy.", "notes_with_values_in_HSE06_unless_they_name_another_method": ["Some of these results are doubtful; see the notes after them."], "band_gap_eV": {"HSE06": 1.44, "r2SCAN": 1.0}, "binding_energies": {"at_fixed_charge": [{"reaction": "Nb_Mo(-1) + O_S(0) → Nb_Mo–O_S(-1)", "binding_eV": {"HSE06": 0.24, "r2SCAN": 0.22, "r2SCAN_in_the_large_cell": 0.21}}], "by_fermi_level_in_HSE06": [{"fermi_level": "the valence band's top", "reaction": "Nb_Mo(-1) + O_S(0) → Nb_Mo–O_S(-1)", "binding_eV": {"HSE06": 0.24}}, {"fermi_level": "mid-gap", "reaction": "Nb_Mo(-1) + O_S(0) → Nb_Mo–O_S(-1)", "binding_eV": {"HSE06": 0.24}}, {"fermi_level": "the conduction band's bottom", "reaction": "Nb_Mo(-1) + O_S(0) → Nb_Mo–O_S(-1)", "binding_eV": {"HSE06": 0.24}}], "between_neutral_defects_in_HSE06": {"binding_eV": {"HSE06": 0.24}, "with_their_carriers_in_the_crystal": ["Nb_Mo–O_S(-1)", "Nb_Mo(-1)"]}, "further_apart_in_r2SCAN": {"charge": -1, "about": "Some pairings beyond nearest neighbours, on the nearest pair's kinds of site, each relaxed once at its spin, with no search. A negative energy means that it's bound more strongly.", "pairings": [{"sites_apart_Å": 3.98, "energy_above_the_nearest_pair_eV": {"r2SCAN": 0.21}}, {"sites_apart_Å": 4.61, "energy_above_the_nearest_pair_eV": {"r2SCAN": 0.24}}, {"sites_apart_Å": 5.08, "energy_above_the_nearest_pair_eV": {"r2SCAN": 0.19}}, {"sites_apart_Å": 5.08, "energy_above_the_nearest_pair_eV": {"r2SCAN": 0.2}}]}}, "stable_charges_in_HSE06": [-1], "charge_transition_levels": [], "parts_alone": {"Nb_Mo": {"stable_charges_in_HSE06": [-1], "charge_transition_levels": []}, "O_S": {"stable_charges_in_HSE06": [0], "charge_transition_levels": []}}, "states": [{"method": "HSE06", "charge": -1, "stable_for_fermi_levels_eV": [0.0, 1.44], "net_spin_μB": 0, "structure": "One Nb lies on a 6-fold site of Mo, with 1 O at 2.07 Å, 5 S at 2.43 to 2.44 Å and 2 Mo at 3.05 Å. One O lies 0.52 Å from a 3-fold site of S, with 2 Mo at 2.05 to 2.06 Å and 1 Nb at 2.07 Å. Those two atoms are 2.07 Å apart.", "energy_eV": {"HSE06": 739.681}, "of_which_Kumagai_Oba_correction_eV": 0.199, "nearest_atoms": ["Nb 0.00 -0.89 -0.52", "O 0.00 0.89 0.52", "Mo 1.52 1.75 -0.55", "Mo -1.53 1.75 -0.55", "S -1.60 -1.90 -2.06", "S 1.60 -1.90 -2.05", "S 0.00 0.89 -2.19", "S -1.59 -1.87 1.05", "S 1.59 -1.87 1.05", "S 1.56 3.56 1.03", "S -1.56 3.56 1.03", "S 3.11 0.86 1.02", "S -3.11 0.86 1.02", "Mo -3.17 -0.97 -0.51", "Mo 3.17 -0.97 -0.51", "Mo -1.59 -3.73 -0.49", "Mo 1.58 -3.73 -0.49"]}], "search": {"charges_tried": [-3, -2, -1, 0, 1], "r2SCAN_relaxations_in_the_small_cell": 193, "r2SCAN_relaxations_in_the_main_cell": 5, "HSE06_relaxations": 2}, "host_crystal": {"lattice": "measured (Physical Review B 65, 0921051, 2002), with the atoms relaxed in r²SCAN", "primitive_cell_Å": ["3.1690 0.0000 0.0000", "-1.5845 2.7444 0.0000", "0.0000 0.0000 12.3240"], "atoms_Å": ["Mo 0.0000 1.8296 3.0810", "Mo 1.5845 0.9148 9.2430", "S 0.0000 1.8296 7.6898", "S 1.5845 0.9148 4.6342", "S 1.5845 0.9148 1.5278", "S 0.0000 1.8296 10.7962"], "static_permittivity_in_r2SCAN_xx_yy_zz": [14.9, 14.9, 6.0], "supercells": {"small": {"atoms": 72, "nearest_image_Å": 11}, "main": {"atoms": 120, "nearest_image_Å": 12.7, "matrix": [[4, 0, 0], [0, -1, -1], [3, 5, 0]], "k_point": [0.23, 0.27, 0.25]}, "large": {"atoms": 240, "nearest_image_Å": 17.6}}}, "notes_on_the_results": {"notes_with_values_in_HSE06_unless_they_name_another_method": ["Nb_Mo–O_S(0) has a state whose carrier is too diffuse for this cell (34% of it is on the far half of the atoms), which isn't counted. As the cell gives it, it would be stable by up to 0.12 eV, so a level near that band may be missing.", "Nb_Mo(0) has a state whose carrier is too diffuse for this cell (33% of it is on the far half of the atoms), which isn't counted. As the cell gives it, it would be stable by up to 0.09 eV, so a level near that band may be missing."]}, "run_times": ["search of many r²SCAN relaxations, four at a time, in the small cell, 8 runs (72 atoms): 810 to 2,470 s each on 16 vCPUs (AMD EPYC).", "r²SCAN relaxation, in the main cell, 12 runs: 46 to 120 s each on 8 vCPUs (AMD EPYC).", "HSE06 band edges, in the primitive cell (6 atoms): 14 s on 32 vCPUs (AMD EPYC).", "r²SCAN band edges, in the primitive cell, 2 runs (6 atoms): 10 s each on 32 vCPUs (AMD EPYC).", "HSE06 relaxation, in the main cell, 3 runs: 6 to 11 s each on one H100.", "r²SCAN relaxation, in the large cell: 50 s on 32 vCPUs (AMD EPYC).", "r²SCAN relaxation, in the large cell, 2 runs: 5 to 8 s each on one H100."]}